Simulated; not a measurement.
{"formula": "TaFe4Co", "space_group": "F-43m", "property": "band gap", "method": {"name": "HSE06, without phonons or spin–orbit coupling", "program": "dft", "known_error": "In our tests HSE06 closed several narrow gaps, of up to 0.3 eV, and an optical one of 0.75 eV. A zero can also be false where the real crystal has a lower symmetry."}, "notes": ["The remaining notes are on the crystal's structure and ground state.", "r²SCAN puts the magnetic metals Cr, Fe and Co too low in energy beside many of their compounds, so one that has been made can seem unstable, most of all where that element is among its competing phases.", "r²SCAN can give a metal moments that are too large, or that the real one lacks, and can choose the wrong order."], "structure": {"cell": {"a": 6.697}, "sites": [["Ta", "4a", 0, 0, 0], ["Fe", "16e", 0.6249, 0.6249, 0.6249], ["Co", "4c", 0.25, 0.25, 0.25]], "relaxed_in": "r²SCAN", "starting_structure": "a calculated one from the Alexandria database"}, "values": {"band_gap_eV": 0.0}, "ground_state": {"method": "r²SCAN", "program": "dft", "energy_above_hull_meV_per_atom": 159, "band_gap_eV": 0.0, "band_gap_with_spin_orbit_eV": 0.0, "magnetic_order": "ferrimagnetic"}, "notes_on_the_results": {"notes": ["Neither spin has a gap at the Fermi level in HSE06."]}, "run_times": {"this_property": ["HSE06 single point with band energies (6 atoms, 6×6×6 k-mesh, bands at 6 k-points, spin-polarised): 32 s on 16 vCPUs (AMD EPYC).", "HSE06 single point (6 atoms, 6×6×6 k-mesh, spin-polarised): 21 s on 16 vCPUs (AMD EPYC).", "Together these used 14 vCPU-minutes."]}}